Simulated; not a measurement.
{"formula": "AgIn2AsTe2", "space_group": "I-4m2", "property": "Seebeck coefficient against doping and temperature", "of": {"carriers": "holes"}, "method": {"name": "Boltzmann equation at a constant relaxation time, on r²SCAN's bands with spin–orbit coupling and without rVV10", "program": "The DFT code and BoltzTraP2 26.3.1", "known_error": "In our tests on six undoped semimetals at 300 K, it had the wrong sign in four, and missed the measured coefficients by 9 to 177 μV/K. In later tests with the DFT code on ScAs and WSi₂, whose bands overlap by over 1 eV, it had the right signs, and missed their small coefficients by up to 7 μV/K. In our tests on 18 doped crystals with gaps under 1 eV in r²SCAN, it missed 76 measured coefficients by 24 μV/K in the median, and nine in ten by under 100. Our checks add no k-points between the lines that a note describes, so a value can occasionally be off by several times what they show, above all where many bands cross near an edge, as in a supercell."}, "notes": ["The undoped values hang on the gap, and the coefficient above all on the assumption that electrons and holes have the same relaxation time.", "Each mass is that of one parabolic band with as many holes and the same conductivity or Seebeck coefficient. Those are of the holes alone, and count the undoped crystal's own among them.", "The values without an axis are for grains of all orientations side by side.", "While one sign of carrier conducts, the coefficient depends on how the relaxation time changes with energy, and not on its length. The second set of values has scattering in proportion to the density of states, which in doped crystals missed measurements by more, nearly always falling short, and sometimes had the wrong sign.", "Doping only moves the Fermi level in the static crystal's bands, which is crude at 10²¹ per cm³. Phonon drag and polarons are left out, and whether the crystal can be so doped or so heated isn't calculated.", "The remaining notes are on the crystal's structure and ground state.", "r²SCAN+rVV10 puts Cu's and Ag's filled d levels too high, so such a compound's gap is typically 0.6 to 1.1 eV too narrow, and can close.", "With spin–orbit coupling a gap in r²SCAN+rVV10 is usually too narrow, so it needn't be nearer the real one than the gap without."], "caution": "Some of these results are doubtful; see the notes after them.", "values": {"net_doping_per_cm3": [1e+18, 1e+19, 1e+20, 1e+21], "seebeck_coefficient_microvolt_per_K": {"300 K": [52, 199, 110, 54], "600 K": [-54, 158, 192, 94], "900 K": [-60, 31, 237, 124]}, "seebeck_coefficient_with_scattering_by_density_of_states_microvolt_per_K": {"300 K": [null, -137, 35, -16], "600 K": [-54, null, -103, 13], "900 K": [-39, -61, -137, 7]}, "seebeck_coefficient_by_axis_microvolt_per_K": {"a": {"300 K": [45, 196, 112, 64], "600 K": [-47, 163, 200, 106], "900 K": [-47, 50, 252, 136]}, "c": {"300 K": [null, null, 103, 9], "600 K": [-71, 144, 167, 27], "900 K": [-93, -22, 185, 53]}}, "conductivity_over_relaxation_time_1e18_per_ohm_m_s": {"300 K": [0.19, 0.65, 4.8, 36], "600 K": [0.81, 0.8, 4.5, 34], "900 K": [1.8, 1.6, 4.2, 32]}, "conductivity_over_relaxation_time_by_axis_1e18_per_ohm_m_s": {"a": {"300 K": [0.22, 0.7, 5.3, 44], "600 K": [0.9, 0.89, 5.1, 43], "900 K": [2.0, 1.8, 5.0, 41]}, "c": {"300 K": [null, null, 3.9, 19], "600 K": [0.65, 0.62, 3.4, 16], "900 K": [1.6, 1.3, 2.8, 13]}}, "undoped_seebeck_coefficient_microvolt_per_K": {"300 K": -90, "600 K": -75, "900 K": -68}, "undoped_seebeck_coefficient_with_scattering_by_density_of_states_microvolt_per_K": {"300 K": null, "600 K": -45, "900 K": -37}, "undoped_seebeck_coefficient_by_axis_microvolt_per_K": {"a": {"300 K": -89, "600 K": -68, "900 K": -56}, "c": {"300 K": null, "600 K": -92, "900 K": -99}}, "undoped_conductivity_over_relaxation_time_1e18_per_ohm_m_s": {"300 K": 0.25, "600 K": 0.89, "900 K": 1.9}, "undoped_conductivity_over_relaxation_time_by_axis_1e18_per_ohm_m_s": {"a": {"300 K": 0.29, "600 K": 0.98, "900 K": 2.0}, "c": {"300 K": 0.17, "600 K": 0.72, "900 K": 1.6}}, "undoped_carriers_of_each_sign_per_cm3": {"300 K": 3.2e+17, "600 K": 2e+18, "900 K": 6e+18}, "fermi_level_below_the_valence_band_top_eV": {"300 K": [-0.03, 0.03, 0.13, 0.35], "600 K": [-0.12, -0.04, 0.1, 0.32], "900 K": [-0.18, -0.13, 0.04, 0.3]}, "conductivity_mass_in_electron_masses": {"300 K": [0.36, 0.44, 0.58, 0.79], "600 K": [0.55, 0.56, 0.63, 0.84], "900 K": [0.66, 0.67, 0.7, 0.89]}, "seebeck_mass_in_electron_masses": {"300 K": [0.37, 0.49, 0.87, 1.8], "600 K": [0.76, 0.8, 0.99, 1.7], "900 K": [1.1, 1.1, 1.2, 1.6]}, "highest_power_factor_over_relaxation_time_1e10_W_per_m_K2_s": {"300 K": 10, "600 K": 30, "900 K": 49}, "doping_at_that_power_factor_per_cm3": {"300 K": 1e+21, "600 K": 1e+21, "900 K": 1e+21}, "seebeck_coefficient_at_that_power_factor_microvolt_per_K": {"300 K": 54, "600 K": 94, "900 K": 124}, "with_a_coefficient_of_at_least_100_microvolt_per_K": {"highest_power_factor_over_relaxation_time_1e10_W_per_m_K2_s": {"300 K": 6.0, "600 K": 29}, "doping_at_that_power_factor_per_cm3": {"300 K": 1e+20, "600 K": 8e+20}, "seebeck_coefficient_at_that_power_factor_microvolt_per_K": {"300 K": 101, "600 K": 100}}, "gap_of_these_bands_eV": 0.02}, "structure": {"cell": {"a": 4.424, "c": 19.355}, "sites": [["Ag", "2a", 0, 0, 0], ["In", "4e", 0, 0, 0.326], ["As", "2c", 0, 0.5, 0.25], ["Te", "4f", 0, 0.5, 0.585]], "relaxed_in": "r²SCAN+rVV10", "starting_structure": "a calculated one, made by putting other elements into a structure from the Materials Project or the Crystallography Open Database and relaxing it with the learned potential PET-OMat"}, "ground_state": {"method": "r²SCAN+rVV10", "program": "dft", "energy_above_hull_meV_per_atom": 12, "magnetic_order": "none"}, "notes_on_the_results": {"notes": ["The undoped crystal's own electrons and holes change the coefficient by 10 μV/K or more up to 10¹⁹ per cm³ at 300 K, up to 10¹⁹ at 600 K and up to 10²⁰ at 900 K, and the second set's often at heavier doping and lower temperature too. Those values, of which some even have their sign reversed, hang on the gap, and on giving electrons and holes the same relaxation time. r²SCAN usually makes a gap too narrow. HSE06 gives these bands a gap of 0.34 eV.", "The bands have a gap of 0.02 eV, against a gap of 0.14 eV without spin–orbit coupling. A narrow gap or an overlap can change much with the method, and these results with it.", "Within 0.3 eV of their top, the valence bands have maxima at Γ (one valley) and at Γ (one valley, 0.13 eV lower).", "The sums count the calculated bands' states within 1.2 eV of the band edges, with BoltzTraP2's limit on the Fermi function's argument (fd._FD_XMAX) set to 60. For the second set, our script finds the mean squared velocity at each energy in bins of 0.005 meV, on up to eight randomly shifted k-meshes.", "BoltzTraP2 interpolated the bands from 359 k-points that symmetry leaves distinct, and misses further points near the edges by about 3 meV. The crystal's lattice planes lie up to 9.7 Å apart, so each k-point near a band edge was put on a line of 12 across the zone, at right angles to those planes. As a check, the sums were repeated with lines of half as many, and with a Fourier series that is smoother from one line to the next, and on a coarser mesh of the interpolated bands, each time with other random shifts. That changes the given tables of Seebeck coefficients and conductivities by 5% or less, with a coefficient's size taken as at least 86 μV/K and at most 500. Any that it changes by over 5%, or doesn't give, is null, as is an axis's coefficient wherever its conductivity is. So is any mass or power factor that rests on one, or itself changes by over 10%, or whose best doping isn't settled.", "The highest power factor is sought among the dopings of 10¹⁷ to 10²¹ per cm³ that give the coefficient the carriers' own sign, and leave the Fermi level within 0.5 eV of the gap. At 300, 600 and 900 K it is still rising at one of those limits. At 300 and 600 K its coefficient is under 100 μV/K in size, so the carriers' own conduction of heat would leave a poor thermoelectric."]}, "run_times": {"this_property": ["r²SCAN single point, 2 runs (6 atoms): 6 s (75 k-points) and 11 s (243 k-points) on 4 vCPUs (Intel Xeon 6975P-C).", "r²SCAN single point with band energies, 4 runs (6 atoms, 147 k-points): from 6 s (bands at 10 k-points) to 11 s (bands at 65 k-points) on 4 vCPUs, summing to 34 s.", "r²SCAN+SOC single point with band energies, 3 runs (6 atoms, 100 k-points): from 17 s (bands at 30 k-points) to 27 s (bands at 93 k-points) on 16 vCPUs (AMD EPYC), summing to 63 s.", "r²SCAN+SOC single point with band energies, 2 runs (6 atoms, 100 k-points): 39 s (bands at 15 k-points) and 7.7 min (bands at 210 k-points) on 4 vCPUs.", "BoltzTraP2, band interpolation and Boltzmann transport, 4 runs (6 atoms, 8 bands): from 18 s to 42 s (both of those: 359 irreducible k-points) on 4 vCPUs (AMD EPYC), summing to 2.0 min.", "BoltzTraP2, band interpolation and search for valleys (6 atoms, 8 bands, 155 irreducible k-points): 12 s on 4 vCPUs (AMD EPYC).", "Together these used 62 vCPU-minutes."]}}